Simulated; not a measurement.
{"material": "amorphous Al₀.₉Ba₀.₁O₁.₄₅ on GaSb", "family": "amorphous insulators on silicon, germanium and other cubic channels", "design": {"channel": "GaSb", "host": "Al", "guest": "Ba", "share": 0.1, "nitrogen": 0}, "what": "one periodic stack of amorphous Al₀.₉Ba₀.₁O₁.₄₅ and GaSb(001), with two interfaces", "formula": "Al66Ba7Ga48O118Sb40", "method": "A stack is periodic, with two abrupt interfaces on GaSb(001), and has no native oxide, interlayer, hydrogen or fixed charge. Both of the channel's faces end in Ga. The insulator has just enough extra anions to take the electrons of the faces' cut bonds. The insulator was melted and quenched between the faces by the learned potential PET-MAD, with every mass set to 25 u, under restraints that keep the channel whole, its back bonds free of anions, the anions apart and the film unpolarised. Then r²SCAN relaxed it for up to about eight steps at one k-point, with the channel's inner planes held, and lined up the two sides by the potentials at their atoms. The insulator's edges are medians over 6 cells of the glass alone, which PET-MAD quenched and r²SCAN relaxed. They are from PBE0 with 1/ε∞ of exact exchange, in one snapshot of PET-MAD's zero-point and 300 K vibrations. The channel's edges are HSE06's at r²SCAN's lattice, with the valence edge raised as spin–orbit coupling raises r²SCAN's. The code is our DFT code, but for the channel's lattice and spin–orbit shift and the glass's ε∞, which are VASP's.", "check_against_measurements": {"summary": "This method failed its check, against internal photoemission from one group on 12 channels and photoemission from seven groups on silicon. Between channels, a change in the insulator's conduction edge over the channel's valence edge was 0.68 eV off (root mean square), where 0.5 was allowed and predicting no change gives 0.70. A change of insulator was 0.69 eV off for electrons, against 0.64, and 0.87 for holes, against 0.92. Without silica, both were about twice as far off as predicting no change. Against internal photoemission, the conduction edges of insulators other than silica lay 0.5 eV too low on silicon, on average, and 0.5 eV too high on germanium. Barriers for holes were 0.7 eV too high on average, and Al₂O₃'s and HfO₂'s on silicon 0.9 to 2.3 eV too high. Nine of the alloy channels weren't compared, SiGe among them. The channel's gap, which the barrier for electrons subtracts, is unchecked, as are the density, the permittivity and the bonds.", "properties": {}}, "caveats": ["The potential feels no long-range field, and it sets where the ions near the interface end up, and so the interface's dipole. Melting eight pairs again in r²SCAN moved their mean barriers by up to 0.7 eV, and the standard errors leave that out.", "A stack has a gap if r²SCAN gives it over 0.3 eV at its one k-point. The others are averaged in, and the mean is unsound if they are the majority.", "By our own rule, a cell is partly crystallised if its cations' strongest Bragg peak is over half a perfect crystal's. Glassy ones have 0.15 to 0.4 of it, and some lie between.", "The hybrid's gaps of these glasses can miss those of real films by about 2 eV either way. Silica's is 9.9 eV against a measured 8.9 (Afanas'ev and Stesmans, 2000)."], "against_photoemission": "This very pair wasn't compared. In the check's Al₂O₃ on GaSb, the insulator's conduction edge over the channel's valence edge is within 0.1 eV of one group's measured value, and the barrier for holes is 1.14 eV above what follows from that group's gap of the insulator. This design may miss by another amount.", "this_stack": {"electron_barrier_ev": 2.465, "hole_barrier_ev": 4.199, "r2scan_gap_at_one_k_point_ev": 1.018}, "mean_of_all_stacks": {"electron_barrier_ev": 2.373, "hole_barrier_ev": 4.291, "percent_with_a_gap": 90.0}, "partly_crystallised": false, "strongest_bragg_peak_of_the_cations": 0.136, "mean_atom_of_the_channel_faces": {"bonds_to_insulator_anions": 2.125, "bonds_to_insulator_cations": 0.375, "bonds_along_the_face": 0.0, "share_with_under_four_bonds": 0.0}, "largest_force_left_ev_angstrom": 0.073, "quench_ps": 13.8, "structure_from_learned_potential": {"lattice_angstrom": [[12.272, 0.0, 0.0], [0.0, 12.272, 0.0], [0.0, 0.0, 33.415]], "sites_fractional": [["Ga", 0.0043, 0.0077, 0.4423], ["Ga", 0.1841, 0.2059, 0.4651], ["Ga", 0.9588, 0.4462, 0.464], ["Ga", 0.2801, 0.7777, 0.4625], ["Ga", 0.4816, 0.9852, 0.4476], ["Ga", 0.7646, 0.2605, 0.4493], ["Ga", 0.5279, 0.5121, 0.4663], ["Ga", 0.7283, 0.7026, 0.4698], ["Sb", 0.1132, 0.3633, 0.4155], ["Sb", 0.3561, 0.1322, 0.4152], ["Sb", 0.132, 0.8631, 0.411], ["Sb", 0.379, 0.6215, 0.4191], ["Sb", 0.6185, 0.3776, 0.4123], ["Sb", 0.8683, 0.1251, 0.403], ["Sb", 0.6316, 0.8596, 0.4158], ["Sb", 0.8702, 0.6108, 0.4188], ["Ga", 0.0008, 0.2513, 0.3638], ["Ga", 0.2489, 0.9989, 0.3667], ["Ga", 0.9945, 0.7401, 0.3692], ["Ga", 0.2485, 0.4991, 0.3707], ["Ga", 0.4936, 0.2474, 0.3683], ["Ga", 0.739, 0.9892, 0.3658], ["Ga", 0.4983, 0.746, 0.3689], ["Ga", 0.7484, 0.4994, 0.3676], ["Sb", 0.125, 0.125, 0.3214], ["Sb", 0.375, 0.375, 0.3214], ["Sb", 0.125, 0.625, 0.3214], ["Sb", 0.375, 0.875, 0.3214], ["Sb", 0.625, 0.125, 0.3214], ["Sb", 0.875, 0.375, 0.3214], ["Sb", 0.625, 0.625, 0.3214], ["Sb", 0.875, 0.875, 0.3214], ["Ga", 0.0, 0.0, 0.2754], ["Ga", 0.25, 0.25, 0.2754], ["Ga", 0.0, 0.5, 0.2754], ["Ga", 0.25, 0.75, 0.2754], ["Ga", 0.5, 0.0, 0.2754], ["Ga", 0.75, 0.25, 0.2754], ["Ga", 0.5, 0.5, 0.2754], ["Ga", 0.75, 0.75, 0.2754], ["Sb", 0.125, 0.375, 0.2295], ["Sb", 0.375, 0.125, 0.2295], ["Sb", 0.125, 0.875, 0.2295], ["Sb", 0.375, 0.625, 0.2295], ["Sb", 0.625, 0.375, 0.2295], ["Sb", 0.875, 0.125, 0.2295], ["Sb", 0.625, 0.875, 0.2295], ["Sb", 0.875, 0.625, 0.2295], ["Ga", 0.0, 0.25, 0.1836], ["Ga", 0.25, 0.0, 0.1836], ["Ga", 0.0, 0.75, 0.1836], ["Ga", 0.25, 0.5, 0.1836], ["Ga", 0.5, 0.25, 0.1836], ["Ga", 0.75, 0.0, 0.1836], ["Ga", 0.5, 0.75, 0.1836], ["Ga", 0.75, 0.5, 0.1836], ["Sb", 0.125, 0.125, 0.1377], ["Sb", 0.375, 0.375, 0.1377], ["Sb", 0.125, 0.625, 0.1377], ["Sb", 0.375, 0.875, 0.1377], ["Sb", 0.625, 0.125, 0.1377], ["Sb", 0.875, 0.375, 0.1377], ["Sb", 0.625, 0.625, 0.1377], ["Sb", 0.875, 0.875, 0.1377], ["Ga", 0.9924, 0.0085, 0.0933], ["Ga", 0.2454, 0.2555, 0.0946], ["Ga", 0.9956, 0.5045, 0.0917], ["Ga", 0.2554, 0.7483, 0.0926], ["Ga", 0.5068, 0.0013, 0.0912], ["Ga", 0.7525, 0.2472, 0.0873], ["Ga", 0.5024, 0.5053, 0.0867], ["Ga", 0.7315, 0.7659, 0.093], ["Sb", 0.1307, 0.3838, 0.0473], ["Sb", 0.3894, 0.1512, 0.0527], ["Sb", 0.1359, 0.8905, 0.0547], ["Sb", 0.3809, 0.6483, 0.0401], ["Sb", 0.6356, 0.3871, 0.0362], ["Sb", 0.8985, 0.1385, 0.0416], ["Sb", 0.6263, 0.8876, 0.0396], ["Sb", 0.8646, 0.6447, 0.0509], ["Ga", 0.0742, 0.2419, 0.9909], ["Ga", 0.2622, 0.0234, 0.0127], ["Ga", 0.9912, 0.7846, 0.0142], ["Ga", 0.2549, 0.5121, 0.9997], ["Ga", 0.4545, 0.3119, 0.9984], ["Ga", 0.8089, 0.9824, 0.9986], ["Ga", 0.4637, 0.8024, 0.9849], ["Ga", 0.7757, 0.5258, 0.9935], ["Al", 0.0853, 0.0278, 0.657], ["O", 0.1661, 0.5316, 0.872], ["O", 0.3868, 0.4498, 0.9759], ["O", 0.5551, 0.0862, 0.7304], ["O", 0.4469, 0.6413, 0.5856], ["Al", 0.9004, 0.6494, 0.8035], ["Al", 0.8888, 0.0708, 0.5888], ["O", 0.8896, 0.0158, 0.8019], ["O", 0.902, 0.2936, 0.8488], ["O", 0.741, 0.185, 0.7699], ["Al", 0.1184, 0.2338, 0.5567], ["O", 0.5839, 0.0562, 0.5881], ["O", 0.1952, 0.2698, 0.5135], ["O", 0.9832, 0.6652, 0.8958], ["O", 0.2879, 0.8421, 0.5784], ["Al", 0.9018, 0.7812, 0.8822], ["O", 0.7913, 0.7694, 0.5119], ["O", 0.0422, 0.7324, 0.9639], ["Al", 0.0272, 0.0246, 0.5238], ["O", 0.0328, 0.4848, 0.5091], ["O", 0.8969, 0.869, 0.6858], ["Al", 0.7905, 0.9552, 0.676], ["O", 0.8538, 0.3014, 0.7051], ["Al", 0.0398, 0.5778, 0.8574], ["Al", 0.7801, 0.5395, 0.7572], ["O", 0.5846, 0.6587, 0.884], ["O", 0.1837, 0.1271, 0.9806], ["O", 0.1193, 0.963, 0.7037], ["Al", 0.732, 0.3123, 0.667], ["Ba", 0.8603, 0.1383, 0.9021], ["O", 0.8796, 0.7825, 0.829], ["O", 0.3669, 0.0383, 0.5586], ["O", 0.0596, 0.6612, 0.8129], ["Al", 0.9991, 0.5928, 0.7119], ["Al", 0.4167, 0.4543, 0.9239], ["O", 0.8145, 0.2077, 0.6423], ["O", 0.0525, 0.1128, 0.8589], ["O", 0.9099, 0.5711, 0.6726], ["O", 0.5002, 0.8596, 0.7593], ["O", 0.5428, 0.4003, 0.9118], ["Al", 0.6021, 0.7944, 0.6561], ["O", 0.3, 0.3965, 0.9], ["O", 0.9085, 0.6047, 0.7529], ["O", 0.3387, 0.8806, 0.7044], ["Al", 0.1116, 0.9698, 0.8678], ["Al", 0.3589, 0.8611, 0.7577], ["Ba", 0.2555, 0.4821, 0.5322], ["Al", 0.6698, 0.6857, 0.9231], ["O", 0.1412, 0.9532, 0.5453], ["Al", 0.9803, 0.8617, 0.6025], ["O", 0.6194, 0.2531, 0.6338], ["Al", 0.3365, 0.0552, 0.8087], ["O", 0.7495, 0.998, 0.9482], ["Al", 0.5447, 0.359, 0.5436], ["Al", 0.6216, 0.9205, 0.5722], ["O", 0.9879, 0.0032, 0.6202], ["O", 0.4696, 0.432, 0.5079], ["Al", 0.7888, 0.2811, 0.5323], ["O", 0.7745, 0.0157, 0.626], ["Al", 0.6104, 0.2039, 0.7481], ["Ba", 0.6452, 0.8042, 0.8153], ["Al", 0.1462, 0.7067, 0.6538], ["O", 0.5442, 0.5049, 0.6538], ["O", 0.7147, 0.4386, 0.8605], ["Al", 0.0394, 0.8676, 0.9418], ["O", 0.3391, 0.9162, 0.9834], ["O", 0.5013, 0.8585, 0.5526], ["O", 0.7006, 0.5457, 0.7141], ["Al", 0.8425, 0.2857, 0.7575], ["O", 0.7147, 0.1946, 0.496], ["Al", 0.4268, 0.9493, 0.5231], ["Al", 0.9534, 0.8941, 0.8031], ["O", 0.3993, 0.984, 0.9065], ["O", 0.1718, 0.3247, 0.9547], ["O", 0.9632, 0.2556, 0.9547], ["O", 0.0175, 0.4551, 0.9107], ["O", 0.8571, 0.34, 0.4841], ["Ba", 0.4668, 0.1848, 0.8842], ["O", 0.6195, 0.6146, 0.4844], ["O", 0.7629, 0.4353, 0.6388], ["Al", 0.8279, 0.9018, 0.5192], ["O", 0.9449, 0.9071, 0.9816], ["Al", 0.4192, 0.7794, 0.5868], ["Al", 0.9869, 0.6522, 0.5942], ["Al", 0.2983, 0.2746, 0.7002], ["O", 0.6144, 0.9386, 0.8811], ["O", 0.0969, 0.6046, 0.6217], ["O", 0.2595, 0.7691, 0.7761], ["O", 0.3211, 0.1967, 0.8183], ["O", 0.3872, 0.7672, 0.9334], ["O", 0.524, 0.0363, 0.4996], ["Al", 0.8004, 0.0517, 0.7635], ["Al", 0.5132, 0.3723, 0.7258], ["Al", 0.4743, 0.9323, 0.8668], ["O", 0.0497, 0.7622, 0.5663], ["O", 0.2308, 0.0229, 0.8433], ["O", 0.3728, 0.8963, 0.4785], ["Al", 0.2599, 0.003, 0.7105], ["O", 0.9114, 0.9434, 0.5601], ["O", 0.9974, 0.1422, 0.5537], ["O", 0.4656, 0.8298, 0.6338], ["Al", 0.2378, 0.0042, 0.5821], ["O", 0.6526, 0.9038, 0.6861], ["O", 0.1679, 0.9118, 0.9187], ["Al", 0.2647, 0.3161, 0.7967], ["Al", 0.2657, 0.1705, 0.6356], ["O", 0.8798, 0.7475, 0.6054], ["O", 0.6864, 0.3809, 0.5482], ["O", 0.2235, 0.7262, 0.5092], ["O", 0.9307, 0.962, 0.4886], ["O", 0.5245, 0.3018, 0.7717], ["Al", 0.8989, 0.1731, 0.6841], ["O", 0.401, 0.231, 0.957], ["O", 0.2713, 0.331, 0.7459], ["O", 0.9184, 0.5105, 0.9708], ["Al", 0.6818, 0.4369, 0.9113], ["Al", 0.9185, 0.3855, 0.9408], ["Al", 0.0229, 0.5943, 0.9439], ["Al", 0.7753, 0.4576, 0.5839], ["Al", 0.5604, 0.58, 0.6977], ["O", 0.0819, 0.8311, 0.6406], ["O", 0.7827, 0.3548, 0.9317], ["Al", 0.0051, 0.2242, 0.8221], ["O", 0.43, 0.3283, 0.6858], ["O", 0.3236, 0.4412, 0.8141], ["O", 0.1404, 0.2818, 0.825], ["O", 0.3004, 0.9962, 0.7631], ["Al", 0.295, 0.4931, 0.8601], ["O", 0.3946, 0.569, 0.8867], ["O", 0.4912, 0.4063, 0.5905], ["O", 0.5343, 0.2146, 0.544], ["O", 0.7044, 0.9698, 0.5322], ["Al", 0.984, 0.4346, 0.5541], ["Al", 0.449, 0.7043, 0.8901], ["O", 0.0332, 0.1571, 0.6713], ["O", 0.5129, 0.714, 0.6915], ["Al", 0.1977, 0.1656, 0.8529], ["O", 0.9606, 0.2252, 0.7734], ["O", 0.2055, 0.1552, 0.5857], ["Al", 0.5911, 0.9507, 0.7343], ["O", 0.7018, 0.679, 0.6537], ["O", 0.7083, 0.9446, 0.7643], ["Ba", 0.553, 0.486, 0.817], ["Al", 0.7001, 0.1413, 0.6146], ["Al", 0.2611, 0.2144, 0.947], ["Al", 0.3877, 0.7766, 0.6737], ["O", 0.0952, 0.3667, 0.575], ["O", 0.0922, 0.0884, 0.4787], ["O", 0.2833, 0.6877, 0.6655], ["O", 0.663, 0.8206, 0.6047], ["O", 0.9195, 0.5293, 0.8352], ["Al", 0.3132, 0.8978, 0.9315], ["O", 0.7979, 0.4089, 0.7808], ["O", 0.2946, 0.1321, 0.6925], ["O", 0.8743, 0.3506, 0.566], ["Al", 0.1258, 0.7793, 0.7929], ["O", 0.77, 0.1563, 0.5665], ["Ba", 0.0409, 0.3879, 0.6538], ["O", 0.0161, 0.8331, 0.761], ["Al", 0.1623, 0.434, 0.9194], ["O", 0.2224, 0.0213, 0.6357], ["O", 0.0931, 0.4911, 0.7156], ["O", 0.2287, 0.2987, 0.6554], ["O", 0.1626, 0.5454, 0.9557], ["O", 0.6059, 0.7927, 0.9513], ["O", 0.4934, 0.5105, 0.7366], ["Al", 0.744, 0.704, 0.6026], ["O", 0.4628, 0.0243, 0.8277], ["O", 0.6404, 0.3119, 0.7097], ["O", 0.2576, 0.1773, 0.8985], ["Al", 0.6374, 0.1053, 0.526], ["Al", 0.6809, 0.8953, 0.9234], ["O", 0.0802, 0.7103, 0.7029], ["O", 0.9077, 0.5408, 0.5785], ["O", 0.7742, 0.7803, 0.9073], ["Al", 0.4888, 0.3192, 0.6361], ["Al", 0.0248, 0.8462, 0.7059], ["O", 0.4057, 0.2032, 0.6183], ["O", 0.8297, 0.0663, 0.7098], ["O", 0.7031, 0.5594, 0.944], ["Al", 0.8347, 0.4133, 0.8347], ["O", 0.4377, 0.8001, 0.8525], ["O", 0.7458, 0.6231, 0.7971], ["Al", 0.4613, 0.1334, 0.5783], ["Ba", 0.2653, 0.5599, 0.7374], ["O", 0.6823, 0.5778, 0.5857], ["Al", 0.5381, 0.5444, 0.603], ["Al", 0.174, 0.8072, 0.5476], ["O", 0.9715, 0.9024, 0.8967], ["Al", 0.7735, 0.5589, 0.668], ["O", 0.0801, 0.8773, 0.8294]]}, "structure_after_r2scan": {"lattice_angstrom": [[12.272, 0.0, 0.0], [0.0, 12.272, 0.0], [0.0, 0.0, 33.415]], "sites_fractional": [["Ga", 0.0055, 0.0011, 0.4415], ["Ga", 0.1881, 0.1956, 0.4655], ["Ga", 0.9609, 0.4371, 0.4646], ["Ga", 0.2809, 0.7663, 0.4613], ["Ga", 0.4832, 0.9758, 0.4474], ["Ga", 0.7657, 0.2515, 0.4491], ["Ga", 0.5283, 0.5018, 0.4672], ["Ga", 0.7281, 0.6921, 0.4695], ["Sb", 0.1148, 0.3556, 0.4164], ["Sb", 0.3589, 0.1246, 0.4162], ["Sb", 0.1334, 0.8578, 0.4107], ["Sb", 0.3821, 0.6131, 0.4189], ["Sb", 0.6212, 0.3719, 0.4129], ["Sb", 0.8703, 0.1197, 0.4026], ["Sb", 0.6329, 0.8536, 0.4158], ["Sb", 0.8718, 0.6027, 0.4198], ["Ga", 0.9999, 0.25, 0.3637], ["Ga", 0.2476, 0.9969, 0.3666], ["Ga", 0.9926, 0.7369, 0.3695], ["Ga", 0.2472, 0.4966, 0.371], ["Ga", 0.4927, 0.2459, 0.3685], ["Ga", 0.7368, 0.9862, 0.3656], ["Ga", 0.4971, 0.743, 0.3687], ["Ga", 0.7479, 0.4974, 0.3677], ["Sb", 0.125, 0.125, 0.3214], ["Sb", 0.375, 0.375, 0.3214], ["Sb", 0.125, 0.625, 0.3214], ["Sb", 0.375, 0.875, 0.3214], ["Sb", 0.625, 0.125, 0.3214], ["Sb", 0.875, 0.375, 0.3214], ["Sb", 0.625, 0.625, 0.3214], ["Sb", 0.875, 0.875, 0.3214], ["Ga", 0.0, 0.0, 0.2754], ["Ga", 0.25, 0.25, 0.2754], ["Ga", 0.0, 0.5, 0.2754], ["Ga", 0.25, 0.75, 0.2754], ["Ga", 0.5, 0.0, 0.2754], ["Ga", 0.75, 0.25, 0.2754], ["Ga", 0.5, 0.5, 0.2754], ["Ga", 0.75, 0.75, 0.2754], ["Sb", 0.125, 0.375, 0.2295], ["Sb", 0.375, 0.125, 0.2295], ["Sb", 0.125, 0.875, 0.2295], ["Sb", 0.375, 0.625, 0.2295], ["Sb", 0.625, 0.375, 0.2295], ["Sb", 0.875, 0.125, 0.2295], ["Sb", 0.625, 0.875, 0.2295], ["Sb", 0.875, 0.625, 0.2295], ["Ga", 0.0, 0.25, 0.1836], ["Ga", 0.25, 0.0, 0.1836], ["Ga", 0.0, 0.75, 0.1836], ["Ga", 0.25, 0.5, 0.1836], ["Ga", 0.5, 0.25, 0.1836], ["Ga", 0.75, 0.0, 0.1836], ["Ga", 0.5, 0.75, 0.1836], ["Ga", 0.75, 0.5, 0.1836], ["Sb", 0.125, 0.125, 0.1377], ["Sb", 0.375, 0.375, 0.1377], ["Sb", 0.125, 0.625, 0.1377], ["Sb", 0.375, 0.875, 0.1377], ["Sb", 0.625, 0.125, 0.1377], ["Sb", 0.875, 0.375, 0.1377], ["Sb", 0.625, 0.625, 0.1377], ["Sb", 0.875, 0.875, 0.1377], ["Ga", 0.9927, 0.0082, 0.0936], ["Ga", 0.2457, 0.256, 0.0947], ["Ga", 0.9962, 0.5034, 0.0917], ["Ga", 0.2568, 0.7466, 0.0928], ["Ga", 0.5074, 0.002, 0.0914], ["Ga", 0.7529, 0.2462, 0.0872], ["Ga", 0.5034, 0.5053, 0.0866], ["Ga", 0.7323, 0.7641, 0.0926], ["Sb", 0.1312, 0.3832, 0.0468], ["Sb", 0.3884, 0.1495, 0.0522], ["Sb", 0.1371, 0.8896, 0.0553], ["Sb", 0.382, 0.6471, 0.0397], ["Sb", 0.6356, 0.3842, 0.0358], ["Sb", 0.9006, 0.138, 0.0412], ["Sb", 0.627, 0.8878, 0.0391], ["Sb", 0.865, 0.642, 0.0499], ["Ga", 0.0752, 0.2374, 0.9919], ["Ga", 0.264, 0.0183, 0.0124], ["Ga", 0.9935, 0.7826, 0.0154], ["Ga", 0.2578, 0.5093, 0.9999], ["Ga", 0.4552, 0.307, 0.9981], ["Ga", 0.8116, 0.9798, 0.9989], ["Ga", 0.4685, 0.7987, 0.9851], ["Ga", 0.7793, 0.5187, 0.993], ["Al", 0.0867, 0.9951, 0.6555], ["O", 0.1706, 0.522, 0.8721], ["O", 0.3884, 0.4449, 0.976], ["O", 0.5613, 0.0699, 0.7294], ["O", 0.4466, 0.6247, 0.5855], ["Al", 0.9046, 0.6338, 0.805], ["Al", 0.8895, 0.0591, 0.5881], ["O", 0.8968, 0.0002, 0.7998], ["O", 0.9036, 0.2783, 0.8478], ["O", 0.7458, 0.169, 0.7696], ["Al", 0.1192, 0.22, 0.5569], ["O", 0.5837, 0.0382, 0.5871], ["O", 0.1957, 0.2591, 0.5141], ["O", 0.9844, 0.654, 0.8973], ["O", 0.2885, 0.8262, 0.5771], ["Al", 0.9059, 0.7704, 0.8832], ["O", 0.7939, 0.7557, 0.5118], ["O", 0.0444, 0.7282, 0.9652], ["Al", 0.027, 0.0128, 0.5229], ["O", 0.0333, 0.4732, 0.5104], ["O", 0.9012, 0.8562, 0.6876], ["Al", 0.7919, 0.9379, 0.6757], ["O", 0.8589, 0.2809, 0.7035], ["Al", 0.0374, 0.5567, 0.8611], ["Al", 0.7852, 0.5267, 0.7571], ["O", 0.5871, 0.6507, 0.8845], ["O", 0.1843, 0.1219, 0.9808], ["O", 0.1228, 0.9406, 0.7044], ["Al", 0.737, 0.292, 0.6658], ["Ba", 0.8671, 0.131, 0.904], ["O", 0.8824, 0.7688, 0.8301], ["O", 0.3664, 0.0221, 0.5573], ["O", 0.0595, 0.6439, 0.8159], ["Al", 0.0008, 0.5788, 0.7116], ["Al", 0.4194, 0.4474, 0.9241], ["O", 0.8205, 0.1879, 0.6403], ["O", 0.0553, 0.0995, 0.8583], ["O", 0.9084, 0.5489, 0.6743], ["O", 0.5027, 0.8445, 0.7599], ["O", 0.5451, 0.3925, 0.9127], ["Al", 0.6031, 0.7787, 0.6556], ["O", 0.3039, 0.3882, 0.9005], ["O", 0.9142, 0.591, 0.7539], ["O", 0.3405, 0.8643, 0.7054], ["Al", 0.1153, 0.9576, 0.8684], ["Al", 0.3614, 0.8451, 0.7588], ["Ba", 0.2557, 0.4721, 0.5329], ["Al", 0.673, 0.6777, 0.9235], ["O", 0.1403, 0.939, 0.5444], ["Al", 0.9806, 0.8496, 0.5993], ["O", 0.6221, 0.2321, 0.6338], ["Al", 0.34, 0.042, 0.8093], ["O", 0.7522, 0.9914, 0.9484], ["Al", 0.5442, 0.3443, 0.5439], ["Al", 0.6225, 0.9031, 0.5706], ["O", 0.9847, 0.9886, 0.6189], ["O", 0.4702, 0.4205, 0.5088], ["Al", 0.7889, 0.2672, 0.532], ["O", 0.7729, 0.9965, 0.6257], ["Al", 0.6155, 0.1879, 0.7473], ["Ba", 0.6489, 0.7901, 0.8161], ["Al", 0.1451, 0.699, 0.6519], ["O", 0.5468, 0.496, 0.6546], ["O", 0.7135, 0.4202, 0.8596], ["Al", 0.0429, 0.8626, 0.9429], ["O", 0.3436, 0.9119, 0.9836], ["O", 0.5011, 0.8418, 0.5517], ["O", 0.702, 0.5334, 0.7148], ["Al", 0.8469, 0.2699, 0.7563], ["O", 0.7155, 0.1821, 0.4953], ["Al", 0.4274, 0.9332, 0.5222], ["Al", 0.9583, 0.8781, 0.8045], ["O", 0.4044, 0.9767, 0.9069], ["O", 0.1738, 0.3196, 0.9554], ["O", 0.9673, 0.2513, 0.9545], ["O", 0.0211, 0.4467, 0.9087], ["O", 0.8579, 0.33, 0.4842], ["Ba", 0.4662, 0.1781, 0.8845], ["O", 0.618, 0.6067, 0.4849], ["O", 0.7621, 0.4173, 0.6384], ["Al", 0.8289, 0.8893, 0.5174], ["O", 0.9489, 0.9053, 0.9823], ["Al", 0.4194, 0.7635, 0.5863], ["Al", 0.9862, 0.6395, 0.5917], ["Al", 0.302, 0.2564, 0.7001], ["O", 0.6188, 0.9267, 0.8813], ["O", 0.0953, 0.5959, 0.6204], ["O", 0.2623, 0.751, 0.7772], ["O", 0.3234, 0.1838, 0.818], ["O", 0.3921, 0.7602, 0.934], ["O", 0.525, 0.0223, 0.4999], ["Al", 0.8036, 0.0349, 0.7627], ["Al", 0.519, 0.3562, 0.7246], ["Al", 0.479, 0.9235, 0.8674], ["O", 0.0478, 0.7481, 0.5635], ["O", 0.2347, 0.0111, 0.8441], ["O", 0.3746, 0.8841, 0.477], ["Al", 0.2611, 0.986, 0.7118], ["O", 0.9116, 0.9319, 0.5583], ["O", 0.9972, 0.1299, 0.5534], ["O", 0.4662, 0.814, 0.6334], ["Al", 0.2383, 0.9888, 0.581], ["O", 0.6552, 0.8856, 0.6863], ["O", 0.1717, 0.9046, 0.9195], ["Al", 0.267, 0.303, 0.7963], ["Al", 0.2638, 0.151, 0.6359], ["O", 0.8809, 0.735, 0.6047], ["O", 0.6859, 0.366, 0.548], ["O", 0.2249, 0.7128, 0.5078], ["O", 0.9303, 0.9529, 0.487], ["O", 0.5301, 0.2862, 0.7705], ["Al", 0.9045, 0.1518, 0.6826], ["O", 0.4011, 0.2257, 0.957], ["O", 0.2746, 0.3162, 0.7453], ["O", 0.9226, 0.5041, 0.9701], ["Al", 0.6841, 0.4274, 0.911], ["Al", 0.9223, 0.3805, 0.9399], ["Al", 0.0265, 0.5912, 0.9455], ["Al", 0.7746, 0.442, 0.5837], ["Al", 0.5627, 0.5677, 0.6986], ["O", 0.087, 0.8255, 0.6365], ["O", 0.7871, 0.3476, 0.931], ["Al", 0.0075, 0.21, 0.8212], ["O", 0.4345, 0.3097, 0.6851], ["O", 0.3274, 0.4269, 0.8144], ["O", 0.1423, 0.2684, 0.824], ["O", 0.3024, 0.9797, 0.7643], ["Al", 0.2984, 0.4826, 0.86], ["O", 0.397, 0.5609, 0.8865], ["O", 0.4932, 0.3886, 0.5919], ["O", 0.5344, 0.2, 0.5441], ["O", 0.7047, 0.9545, 0.531], ["Al", 0.9837, 0.4195, 0.5547], ["Al", 0.4513, 0.6958, 0.8903], ["O", 0.0387, 0.1289, 0.6714], ["O", 0.5135, 0.7007, 0.6919], ["Al", 0.1999, 0.1537, 0.8527], ["O", 0.9658, 0.2118, 0.7723], ["O", 0.2052, 0.1392, 0.5854], ["Al", 0.5941, 0.9341, 0.7345], ["O", 0.7054, 0.6647, 0.6537], ["O", 0.7112, 0.9286, 0.7644], ["Ba", 0.5553, 0.472, 0.8159], ["Al", 0.6999, 0.1206, 0.6141], ["Al", 0.2611, 0.2087, 0.9471], ["Al", 0.3882, 0.7625, 0.6735], ["O", 0.0945, 0.3519, 0.576], ["O", 0.0933, 0.0791, 0.4785], ["O", 0.2817, 0.6766, 0.6644], ["O", 0.6617, 0.8033, 0.6038], ["O", 0.9177, 0.5136, 0.8369], ["Al", 0.3176, 0.8911, 0.932], ["O", 0.8022, 0.3938, 0.7797], ["O", 0.2965, 0.1137, 0.693], ["O", 0.8737, 0.3356, 0.5662], ["Al", 0.1297, 0.7591, 0.7961], ["O", 0.768, 0.1401, 0.5657], ["Ba", 0.0439, 0.3693, 0.655], ["O", 0.0201, 0.8118, 0.7635], ["Al", 0.1661, 0.4274, 0.9197], ["O", 0.2247, 0.0027, 0.6348], ["O", 0.0979, 0.4794, 0.7152], ["O", 0.2315, 0.2807, 0.6555], ["O", 0.1642, 0.5396, 0.9556], ["O", 0.6106, 0.7846, 0.9522], ["O", 0.4954, 0.4939, 0.7363], ["Al", 0.7451, 0.6886, 0.6023], ["O", 0.467, 0.0146, 0.8281], ["O", 0.6461, 0.2948, 0.7086], ["O", 0.2569, 0.1704, 0.8985], ["Al", 0.6397, 0.0915, 0.5258], ["Al", 0.6855, 0.8866, 0.924], ["O", 0.0772, 0.6983, 0.7003], ["O", 0.9061, 0.5267, 0.5784], ["O", 0.7784, 0.7719, 0.9082], ["Al", 0.49, 0.2949, 0.6354], ["Al", 0.0245, 0.8308, 0.7102], ["O", 0.4057, 0.1821, 0.6181], ["O", 0.8289, 0.0506, 0.7088], ["O", 0.707, 0.5504, 0.9434], ["Al", 0.8347, 0.3971, 0.834], ["O", 0.4389, 0.792, 0.853], ["O", 0.7496, 0.6079, 0.7976], ["Al", 0.4614, 0.1154, 0.5772], ["Ba", 0.2714, 0.5449, 0.7354], ["O", 0.6825, 0.5622, 0.586], ["Al", 0.5384, 0.5287, 0.6037], ["Al", 0.1742, 0.793, 0.5462], ["O", 0.9759, 0.8923, 0.8971], ["Al", 0.7721, 0.541, 0.6679], ["O", 0.0855, 0.8623, 0.8307]]}, "definitions": "The barrier for holes is the channel's valence edge less the insulator's, and that for electrons is the insulator's conduction edge less the channel's. By our own rule, the glass's valence edge passes over one filled level for every 20 anions, which in oxides usually puts it 0.2 to 0.7 eV under the highest, and with nitrogen can put it further. Its conduction edge passes over up to as many empty levels that are spread over fewer than ten atoms.", "run_times": ["r²SCAN and HSE06 on the channel's crystal in our DFT code (8 atoms): 64 s on 16 vCPUs (AMD EPYC).", "melt, quench and vibrations of the glass with PET-MAD, 6 runs (120 atoms): 1,122 to 2,583 s each on 4 vCPUs (AMD EPYC, Intel Xeon).", "r²SCAN relaxation of the glass in our DFT code, 6 runs (120 atoms): 113 to 193 s each on 16 vCPUs (AMD EPYC, Intel Xeon).", "levels of the glass in our DFT code, once with HSE06 and twice with dielectric-dependent PBE0, 6 runs (120 atoms): 149 to 321 s each on 16 vCPUs (AMD EPYC, Intel Xeon).", "melt and quench of the insulator on the channel with PET-MAD, 10 runs (279 atoms): 726 to 1,341 s each on 16 vCPUs (AMD EPYC, Intel Xeon).", "r²SCAN relaxation of the stack in our DFT code, 10 runs (279 atoms): 305 to 734 s each on 16 vCPUs (AMD EPYC, Intel Xeon)."]}